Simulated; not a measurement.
{"material": "amorphous Si₀.₇Hf₀.₃O₂ on GaN", "family": "amorphous insulators on GaN and silicon carbide", "design": {"channel": "GaN", "host": "Si", "guest": "Hf", "share": 0.3, "nitrogen": 0}, "what": "one periodic stack of amorphous Si₀.₇Hf₀.₃O₂ and GaN(0001), with two interfaces", "formula": "Ga120Hf12H18N120O89Si28", "method": "Quenched from the melt with the learned potential PET-MAD, and partly relaxed in r²SCAN with the channel's inner planes held. The barriers use this stack's line-up, HSE06 edges for the channel, and dielectric-dependent PBE0 edges for the vibrating glass. The channel is two mirrored halves, whose backs are capped with hydrogen and face each other across a gap.", "check_against_measurements": {"summary": "Barriers for holes were compared with 18 photoemission values from three groups, mostly of simple oxides on GaN. A change of insulator within one group's values was 0.63 eV off, against 1.03 eV for predicting no change, but among the metal oxides alone it was hardly better than predicting no change. Barriers for electrons failed the same check (1.6 eV off, no better than no change), and oxynitrides, the interface's own dipole and the other properties are unchecked.", "properties": {"barrier for holes": {"bar": "missed, with an error in a change of 0.63 eV, where 0.5 was allowed and predicting no change gives 1.03", "least_change_taken_as_resolved": "0.65 eV"}}, "failed": {"barrier for electrons": "an error in a change of 1.63 eV, against a bar of 0.50 and 1.60 for predicting no change"}}, "caveats": ["The hybrid's gaps of these glasses can miss those of real films by about 2 eV either way. Silica's is 9.9 eV against a measured 8.9 (Afanas'ev and Stesmans, 2000), and MgO's barriers on GaN are 2.3 eV for holes and 0.1 for electrons, against a measured 1.2 and 2.8 (Supardan and colleagues, 2019)."], "caution": "Some of these results are doubtful; see the notes after them.", "against_photoemission": "This very pair wasn't compared. In the check's SiO₂ on GaN, the barrier for holes is within 0.1 eV of the median of 2 series of measurements (whose values span 1.2 eV). This design may miss by another amount.", "quench_ps": 13.8, "barriers_ev": {"electrons": 2.904, "holes": 2.388}, "r2scan_gap_at_one_k_point_ev": 2.376, "largest_force_left_ev_angstrom": 0.092, "structure_from_learned_potential": {"lattice_angstrom": [[9.567, 5.524, 0.0], [-9.567, 5.524, 0.0], [0.0, 0.0, 48.158]], "sites_fractional": [["Ga", 0.0002, 0.4998, 0.5831], ["Ga", 0.1697, 0.8307, 0.5807], ["Ga", 0.998, 0.9992, 0.5792], ["Ga", 0.1708, 0.3332, 0.5823], ["Ga", 0.3302, 0.661, 0.5838], ["Ga", 0.3302, 0.1627, 0.5837], ["Ga", 0.5032, 0.5044, 0.5841], ["Ga", 0.6682, 0.8378, 0.5813], ["Ga", 0.5011, 0.004, 0.5817], ["Ga", 0.6687, 0.3348, 0.5829], ["Ga", 0.8346, 0.667, 0.5835], ["Ga", 0.8312, 0.1644, 0.5812], ["N", 0.1675, 0.6638, 0.5685], ["N", 0.3332, 0.0007, 0.5691], ["N", 0.1696, 0.1674, 0.5682], ["N", 0.3364, 0.4978, 0.5689], ["N", 0.4967, 0.8331, 0.5704], ["N", 0.498, 0.3327, 0.5716], ["N", 0.6694, 0.6682, 0.5695], ["N", 0.8325, 0.0005, 0.5674], ["N", 0.6653, 0.168, 0.5677], ["N", 0.8328, 0.5013, 0.5694], ["N", 0.0009, 0.8308, 0.5693], ["N", 0.0026, 0.3331, 0.5704], ["Ga", 0.167, 0.6657, 0.5286], ["Ga", 0.3336, 0.0007, 0.5285], ["Ga", 0.168, 0.1676, 0.5283], ["Ga", 0.3341, 0.4998, 0.5289], ["Ga", 0.4989, 0.8329, 0.5292], ["Ga", 0.4996, 0.3334, 0.5298], ["Ga", 0.6671, 0.6663, 0.529], ["Ga", 0.8328, 0.0002, 0.5277], ["Ga", 0.6663, 0.1671, 0.5282], ["Ga", 0.8332, 0.5002, 0.529], ["Ga", 0.9996, 0.832, 0.5285], ["Ga", 0.0007, 0.3336, 0.5292], ["N", 0.0, 0.5, 0.5154], ["N", 0.1667, 0.8333, 0.5154], ["N", 0.0, 0.0, 0.5154], ["N", 0.1667, 0.3333, 0.5154], ["N", 0.3333, 0.6667, 0.5154], ["N", 0.3333, 0.1667, 0.5154], ["N", 0.5, 0.5, 0.5154], ["N", 0.6667, 0.8333, 0.5154], ["N", 0.5, 0.0, 0.5154], ["N", 0.6667, 0.3333, 0.5154], ["N", 0.8333, 0.6667, 0.5154], ["N", 0.8333, 0.1667, 0.5154], ["Ga", 0.0, 0.5, 0.4748], ["Ga", 0.1667, 0.8333, 0.4748], ["Ga", 0.0, 0.0, 0.4748], ["Ga", 0.1667, 0.3333, 0.4748], ["Ga", 0.3333, 0.6667, 0.4748], ["Ga", 0.3333, 0.1667, 0.4748], ["Ga", 0.5, 0.5, 0.4748], ["Ga", 0.6667, 0.8333, 0.4748], ["Ga", 0.5, 0.0, 0.4748], ["Ga", 0.6667, 0.3333, 0.4748], ["Ga", 0.8333, 0.6667, 0.4748], ["Ga", 0.8333, 0.1667, 0.4748], ["N", 0.1667, 0.6667, 0.4615], ["N", 0.3333, 1.0, 0.4615], ["N", 0.1667, 0.1667, 0.4615], ["N", 0.3333, 0.5, 0.4615], ["N", 0.5, 0.8333, 0.4615], ["N", 0.5, 0.3333, 0.4615], ["N", 0.6667, 0.6667, 0.4615], ["N", 0.8333, 1.0, 0.4615], ["N", 0.6667, 0.1667, 0.4615], ["N", 0.8333, 0.5, 0.4615], ["N", 0.0, 0.8333, 0.4615], ["N", 1.0, 0.3333, 0.4615], ["Ga", 0.1667, 0.6667, 0.4208], ["Ga", 0.3333, 1.0, 0.4208], ["Ga", 0.1667, 0.1667, 0.4208], ["Ga", 0.3333, 0.5, 0.4208], ["Ga", 0.5, 0.8333, 0.4208], ["Ga", 0.5, 0.3333, 0.4208], ["Ga", 0.6667, 0.6667, 0.4208], ["Ga", 0.8333, 1.0, 0.4208], ["Ga", 0.6667, 0.1667, 0.4208], ["Ga", 0.8333, 0.5, 0.4208], ["Ga", 0.0, 0.8333, 0.4208], ["Ga", 1.0, 0.3333, 0.4208], ["N", 0.0, 0.5, 0.4075], ["N", 0.1667, 0.8333, 0.4075], ["N", 0.0, 0.0, 0.4075], ["N", 0.1667, 0.3333, 0.4075], ["N", 0.3333, 0.6667, 0.4075], ["N", 0.3333, 0.1667, 0.4075], ["N", 0.5, 0.5, 0.4075], ["N", 0.6667, 0.8333, 0.4075], ["N", 0.5, 0.0, 0.4075], ["N", 0.6667, 0.3333, 0.4075], ["N", 0.8333, 0.6667, 0.4075], ["N", 0.8333, 0.1667, 0.4075], ["Ga", 0.0, 0.5, 0.3669], ["Ga", 0.1667, 0.8333, 0.3669], ["Ga", 0.0, 0.0, 0.3669], ["Ga", 0.1667, 0.3333, 0.3669], ["Ga", 0.3333, 0.6667, 0.3669], ["Ga", 0.3333, 0.1667, 0.3669], ["Ga", 0.5, 0.5, 0.3669], ["Ga", 0.6667, 0.8333, 0.3669], ["Ga", 0.5, 0.0, 0.3669], ["Ga", 0.6667, 0.3333, 0.3669], ["Ga", 0.8333, 0.6667, 0.3669], ["Ga", 0.8333, 0.1667, 0.3669], ["N", 0.1667, 0.6667, 0.3536], ["N", 0.3333, 1.0, 0.3536], ["N", 0.1667, 0.1667, 0.3536], ["N", 0.3333, 0.5, 0.3536], ["N", 0.5, 0.8333, 0.3536], ["N", 0.5, 0.3333, 0.3536], ["N", 0.6667, 0.6667, 0.3536], ["N", 0.8333, 1.0, 0.3536], ["N", 0.6667, 0.1667, 0.3536], ["N", 0.8333, 0.5, 0.3536], ["N", 0.0, 0.8333, 0.3536], ["N", 1.0, 0.3333, 0.3536], ["H", 0.3333, 1.0, 0.3324], ["H", 0.1667, 0.1667, 0.3324], ["H", 0.3333, 0.5, 0.3324], ["H", 0.5, 0.8333, 0.3324], ["H", 0.6667, 0.6667, 0.3324], ["H", 0.6667, 0.1667, 0.3324], ["H", 0.8333, 0.5, 0.3324], ["H", 0.0, 0.8333, 0.3324], ["H", 1.0, 0.3333, 0.3324], ["Ga", 0.9983, 0.4973, 0.0005], ["Ga", 0.1737, 0.835, 0.0007], ["Ga", 0.0047, 0.9983, 0.9998], ["Ga", 0.1668, 0.3295, 0.9989], ["Ga", 0.3217, 0.6546, 0.995], ["Ga", 0.3338, 0.1687, 0.0], ["Ga", 0.5077, 0.5089, 0.0007], ["Ga", 0.6543, 0.8121, 0.0005], ["Ga", 0.5049, 0.0096, 0.9961], ["Ga", 0.6726, 0.3418, 0.0003], ["Ga", 0.8417, 0.6664, 0.003], ["Ga", 0.8362, 0.1674, 0.0058], ["N", 0.1668, 0.6649, 0.0131], ["N", 0.3423, 0.0052, 0.0133], ["N", 0.1647, 0.1654, 0.0136], ["N", 0.3342, 0.4985, 0.0124], ["N", 0.4947, 0.8313, 0.0086], ["N", 0.5008, 0.3369, 0.0127], ["N", 0.6755, 0.6664, 0.0164], ["N", 0.8274, 0.9914, 0.0103], ["N", 0.67, 0.1709, 0.013], ["N", 0.8389, 0.5008, 0.0155], ["N", 0.0087, 0.8375, 0.0147], ["N", 0.0023, 0.3307, 0.0149], ["Ga", 0.167, 0.6665, 0.0533], ["Ga", 0.3347, 0.0009, 0.0535], ["Ga", 0.1667, 0.1672, 0.0537], ["Ga", 0.3331, 0.5001, 0.053], ["Ga", 0.4973, 0.8327, 0.0521], ["Ga", 0.4998, 0.3341, 0.0535], ["Ga", 0.6677, 0.6661, 0.0555], ["Ga", 0.833, 0.9974, 0.0539], ["Ga", 0.6653, 0.1672, 0.0541], ["Ga", 0.8345, 0.5, 0.0548], ["Ga", 0.0019, 0.8341, 0.0544], ["Ga", 0.002, 0.3347, 0.0548], ["N", 0.0, 0.5, 0.0672], ["N", 0.1667, 0.8333, 0.0672], ["N", 0.0, 0.0, 0.0672], ["N", 0.1667, 0.3333, 0.0672], ["N", 0.3333, 0.6667, 0.0672], ["N", 0.3333, 0.1667, 0.0672], ["N", 0.5, 0.5, 0.0672], ["N", 0.6667, 0.8333, 0.0672], ["N", 0.5, 0.0, 0.0672], ["N", 0.6667, 0.3333, 0.0672], ["N", 0.8333, 0.6667, 0.0672], ["N", 0.8333, 0.1667, 0.0672], ["Ga", 0.0, 0.5, 0.1079], ["Ga", 0.1667, 0.8333, 0.1079], ["Ga", 0.0, 0.0, 0.1079], ["Ga", 0.1667, 0.3333, 0.1079], ["Ga", 0.3333, 0.6667, 0.1079], ["Ga", 0.3333, 0.1667, 0.1079], ["Ga", 0.5, 0.5, 0.1079], ["Ga", 0.6667, 0.8333, 0.1079], ["Ga", 0.5, 0.0, 0.1079], ["Ga", 0.6667, 0.3333, 0.1079], ["Ga", 0.8333, 0.6667, 0.1079], ["Ga", 0.8333, 0.1667, 0.1079], ["N", 0.1667, 0.6667, 0.1212], ["N", 0.3333, 1.0, 0.1212], ["N", 0.1667, 0.1667, 0.1212], ["N", 0.3333, 0.5, 0.1212], ["N", 0.5, 0.8333, 0.1212], ["N", 0.5, 0.3333, 0.1212], ["N", 0.6667, 0.6667, 0.1212], ["N", 0.8333, 1.0, 0.1212], ["N", 0.6667, 0.1667, 0.1212], ["N", 0.8333, 0.5, 0.1212], ["N", 0.0, 0.8333, 0.1212], ["N", 1.0, 0.3333, 0.1212], ["Ga", 0.1667, 0.6667, 0.1618], ["Ga", 0.3333, 1.0, 0.1618], ["Ga", 0.1667, 0.1667, 0.1618], ["Ga", 0.3333, 0.5, 0.1618], ["Ga", 0.5, 0.8333, 0.1618], ["Ga", 0.5, 0.3333, 0.1618], ["Ga", 0.6667, 0.6667, 0.1618], ["Ga", 0.8333, 1.0, 0.1618], ["Ga", 0.6667, 0.1667, 0.1618], ["Ga", 0.8333, 0.5, 0.1618], ["Ga", 0.0, 0.8333, 0.1618], ["Ga", 1.0, 0.3333, 0.1618], ["N", 0.0, 0.5, 0.1751], ["N", 0.1667, 0.8333, 0.1751], ["N", 0.0, 0.0, 0.1751], ["N", 0.1667, 0.3333, 0.1751], ["N", 0.3333, 0.6667, 0.1751], ["N", 0.3333, 0.1667, 0.1751], ["N", 0.5, 0.5, 0.1751], ["N", 0.6667, 0.8333, 0.1751], ["N", 0.5, 0.0, 0.1751], ["N", 0.6667, 0.3333, 0.1751], ["N", 0.8333, 0.6667, 0.1751], ["N", 0.8333, 0.1667, 0.1751], ["Ga", 0.0, 0.5, 0.2157], ["Ga", 0.1667, 0.8333, 0.2157], ["Ga", 0.0, 0.0, 0.2157], ["Ga", 0.1667, 0.3333, 0.2157], ["Ga", 0.3333, 0.6667, 0.2157], ["Ga", 0.3333, 0.1667, 0.2157], ["Ga", 0.5, 0.5, 0.2157], ["Ga", 0.6667, 0.8333, 0.2157], ["Ga", 0.5, 0.0, 0.2157], ["Ga", 0.6667, 0.3333, 0.2157], ["Ga", 0.8333, 0.6667, 0.2157], ["Ga", 0.8333, 0.1667, 0.2157], ["N", 0.1667, 0.6667, 0.229], ["N", 0.3333, 1.0, 0.229], ["N", 0.1667, 0.1667, 0.229], ["N", 0.3333, 0.5, 0.229], ["N", 0.5, 0.8333, 0.229], ["N", 0.5, 0.3333, 0.229], ["N", 0.6667, 0.6667, 0.229], ["N", 0.8333, 1.0, 0.229], ["N", 0.6667, 0.1667, 0.229], ["N", 0.8333, 0.5, 0.229], ["N", 0.0, 0.8333, 0.229], ["N", 1.0, 0.3333, 0.229], ["H", 0.3333, 1.0, 0.2502], ["H", 0.1667, 0.1667, 0.2502], ["H", 0.3333, 0.5, 0.2502], ["H", 0.5, 0.8333, 0.2502], ["H", 0.6667, 0.6667, 0.2502], ["H", 0.6667, 0.1667, 0.2502], ["H", 0.8333, 0.5, 0.2502], ["H", 0.0, 0.8333, 0.2502], ["H", 1.0, 0.3333, 0.2502], ["Si", 0.9696, 0.4496, 0.7348], ["O", 0.5902, 0.7139, 0.7371], ["Hf", 0.154, 0.9459, 0.8482], ["O", 0.3584, 0.4573, 0.8149], ["O", 0.2687, 0.1856, 0.7111], ["Si", 0.7012, 0.0955, 0.6908], ["O", 0.623, 0.1322, 0.7146], ["Si", 0.98, 0.7168, 0.7529], ["O", 0.5087, 0.6771, 0.6666], ["O", 0.3047, 0.1574, 0.963], ["O", 0.9809, 0.4504, 0.964], ["Si", 0.0115, 0.9527, 0.6756], ["O", 0.6489, 0.2721, 0.8427], ["O", 0.2085, 0.8592, 0.9634], ["O", 0.1014, 0.297, 0.8122], ["Si", 0.7999, 0.397, 0.854], ["O", 0.4116, 0.5525, 0.8662], ["O", 0.0978, 0.6526, 0.6754], ["O", 0.1962, 0.3058, 0.6217], ["O", 0.9576, 0.0305, 0.7919], ["O", 0.5941, 0.0486, 0.9048], ["O", 0.6799, 0.3195, 0.6206], ["Si", 0.5277, 0.8799, 0.812], ["O", 0.8607, 0.3362, 0.8782], ["Si", 0.9016, 0.8253, 0.9464], ["O", 0.655, 0.7601, 0.8784], ["O", 0.8619, 0.1566, 0.6998], ["O", 0.505, 0.0516, 0.6204], ["Si", 0.0964, 0.524, 0.691], ["O", 0.3832, 0.7297, 0.7081], ["Hf", 0.3305, 0.4904, 0.6471], ["Si", 0.5113, 0.13, 0.8311], ["Si", 0.7209, 0.4517, 0.9345], ["O", 0.9656, 0.818, 0.8683], ["O", 0.8423, 0.6823, 0.624], ["O", 0.6876, 0.9618, 0.8007], ["Si", 0.2202, 0.4526, 0.8026], ["O", 0.8868, 0.1068, 0.8376], ["O", 0.0073, 0.0252, 0.6162], ["Si", 0.6056, 0.653, 0.9379], ["O", 0.4169, 0.8632, 0.7883], ["O", 0.1426, 0.0421, 0.7576], ["O", 0.1132, 0.7471, 0.835], ["O", 0.4836, 0.6505, 0.9194], ["Hf", 0.6831, 0.7095, 0.6417], ["Si", 0.8312, 0.9846, 0.8143], ["O", 0.4619, 0.1253, 0.8003], ["O", 0.8662, 0.697, 0.9662], ["O", 0.3062, 0.6044, 0.6193], ["O", 0.4022, 0.0691, 0.7405], ["O", 0.1225, 0.1101, 0.8483], ["O", 0.3879, 0.4506, 0.7203], ["O", 0.6781, 0.1603, 0.6631], ["O", 0.8778, 0.7309, 0.7301], ["O", 0.7522, 0.8063, 0.9365], ["Hf", 0.9998, 0.6897, 0.8925], ["O", 0.1877, 0.8232, 0.6193], ["O", 0.0091, 0.8378, 0.9218], ["O", 0.0878, 0.566, 0.8717], ["O", 0.6843, 0.8445, 0.619], ["Si", 0.0441, 0.9541, 0.7843], ["O", 0.6324, 0.531, 0.9265], ["O", 0.6441, 0.2939, 0.9214], ["Hf", 0.7731, 0.8285, 0.7208], ["O", 0.8115, 0.5436, 0.8663], ["Si", 0.908, 0.1649, 0.7324], ["Si", 0.4755, 0.7952, 0.6808], ["O", 0.204, 0.8653, 0.8862], ["O", 0.1711, 0.9718, 0.8047], ["O", 0.9945, 0.5266, 0.6199], ["Si", 0.47, 0.5768, 0.8343], ["O", 0.3899, 0.3696, 0.6693], ["O", 0.9199, 0.463, 0.8294], ["O", 0.3775, 0.0751, 0.8534], ["O", 0.1317, 0.3225, 0.9618], ["O", 0.9024, 0.2936, 0.7482], ["O", 0.0894, 0.1128, 0.6634], ["O", 0.008, 0.9769, 0.9611], ["O", 0.6072, 0.5632, 0.8325], ["O", 0.3983, 0.0713, 0.6837], ["O", 0.182, 0.4673, 0.674], ["O", 0.413, 0.7755, 0.8824], ["O", 0.3907, 0.0623, 0.9177], ["Si", 0.0274, 0.4025, 0.8849], ["O", 0.8743, 0.5492, 0.9201], ["Hf", 0.3209, 0.9648, 0.7739], ["O", 0.4966, 0.7318, 0.8246], ["O", 0.2578, 0.5047, 0.7712], ["Hf", 0.2103, 0.9956, 0.9398], ["Hf", 0.3286, 0.9726, 0.6488], ["O", 0.0835, 0.4309, 0.9162], ["Si", 0.0553, 0.2089, 0.8415], ["O", 0.1035, 0.8889, 0.663], ["Hf", 0.7613, 0.7039, 0.855], ["Si", 0.5569, 0.1288, 0.9286], ["Si", 0.4831, 0.1456, 0.7123], ["Hf", 0.3776, 0.5998, 0.7375], ["O", 0.8386, 0.8364, 0.6746], ["O", 0.5269, 0.3107, 0.7097], ["O", 0.5243, 0.5384, 0.6225], ["O", 0.6357, 0.9234, 0.6892], ["Si", 0.6706, 0.1756, 0.6302], ["O", 0.9423, 0.7873, 0.7796], ["O", 0.5543, 0.6407, 0.9703], ["O", 0.8203, 0.0018, 0.7418], ["O", 0.528, 0.9867, 0.8377], ["O", 0.0162, 0.9806, 0.7092], ["O", 0.694, 0.4217, 0.967], ["Si", 0.1167, 0.4532, 0.9501], ["Hf", 0.0213, 0.6832, 0.6411], ["Si", 0.0793, 0.5892, 0.8363], ["O", 0.1503, 0.8035, 0.7541], ["O", 0.2809, 0.1209, 0.6234], ["Si", 0.4901, 0.6867, 0.8868], ["O", 0.1415, 0.5335, 0.7253], ["O", 0.1878, 0.5628, 0.8193], ["Si", 0.398, 0.3367, 0.7012], ["O", 0.9344, 0.5497, 0.7534], ["O", 0.3994, 0.8474, 0.6597], ["O", 0.5575, 0.0806, 0.9603], ["O", 0.8158, 0.8434, 0.8264], ["O", 0.9298, 0.4319, 0.7015], ["Hf", 0.4195, 0.9523, 0.8826], ["O", 0.0837, 0.3168, 0.8673], ["Si", 0.1303, 0.1099, 0.7285], ["O", 0.2559, 0.5977, 0.9596], ["O", 0.7866, 0.1451, 0.6175], ["O", 0.0728, 0.2152, 0.7343], ["Si", 0.1447, 0.1424, 0.6315]]}, "structure_after_r2scan": {"lattice_angstrom": [[9.567, 5.524, 0.0], [-9.567, 5.524, 0.0], [0.0, 0.0, 48.158]], "sites_fractional": [["Ga", 0.9996, 0.5004, 0.583], ["Ga", 0.1689, 0.8304, 0.581], ["Ga", 0.9975, 0.9988, 0.5794], ["Ga", 0.1698, 0.3327, 0.5823], ["Ga", 0.3295, 0.6608, 0.5838], ["Ga", 0.3295, 0.1628, 0.5839], ["Ga", 0.502, 0.5037, 0.5843], ["Ga", 0.6675, 0.8373, 0.5813], ["Ga", 0.5002, 0.0038, 0.5818], ["Ga", 0.6682, 0.3343, 0.583], ["Ga", 0.8329, 0.6662, 0.5835], ["Ga", 0.8306, 0.1641, 0.5814], ["N", 0.1673, 0.6643, 0.5685], ["N", 0.3325, 0.0007, 0.5693], ["N", 0.1691, 0.1672, 0.5683], ["N", 0.3354, 0.4974, 0.5691], ["N", 0.4962, 0.8331, 0.5705], ["N", 0.4974, 0.3324, 0.5716], ["N", 0.6682, 0.6677, 0.5695], ["N", 0.8322, 0.0005, 0.5675], ["N", 0.6647, 0.1675, 0.5677], ["N", 0.8319, 0.501, 0.5694], ["N", 0.0, 0.8303, 0.5694], ["N", 0.0019, 0.3331, 0.5705], ["Ga", 0.167, 0.6659, 0.5286], ["Ga", 0.3335, 0.0007, 0.5287], ["Ga", 0.168, 0.1676, 0.5283], ["Ga", 0.334, 0.4997, 0.5289], ["Ga", 0.4988, 0.833, 0.5292], ["Ga", 0.4995, 0.3333, 0.5299], ["Ga", 0.667, 0.6663, 0.529], ["Ga", 0.8328, 0.0002, 0.5278], ["Ga", 0.6663, 0.167, 0.5282], ["Ga", 0.833, 0.5003, 0.529], ["Ga", 0.9995, 0.8319, 0.5287], ["Ga", 0.0006, 0.3337, 0.5292], ["N", 0.0, 0.5, 0.5154], ["N", 0.1667, 0.8333, 0.5154], ["N", 0.0, 0.0, 0.5154], ["N", 0.1667, 0.3333, 0.5154], ["N", 0.3333, 0.6667, 0.5154], ["N", 0.3333, 0.1667, 0.5154], ["N", 0.5, 0.5, 0.5154], ["N", 0.6667, 0.8333, 0.5154], ["N", 0.5, 0.0, 0.5154], ["N", 0.6667, 0.3333, 0.5154], ["N", 0.8333, 0.6667, 0.5154], ["N", 0.8333, 0.1667, 0.5154], ["Ga", 0.0, 0.5, 0.4748], ["Ga", 0.1667, 0.8333, 0.4748], ["Ga", 0.0, 0.0, 0.4748], ["Ga", 0.1667, 0.3333, 0.4748], ["Ga", 0.3333, 0.6667, 0.4748], ["Ga", 0.3333, 0.1667, 0.4748], ["Ga", 0.5, 0.5, 0.4748], ["Ga", 0.6667, 0.8333, 0.4748], ["Ga", 0.5, 0.0, 0.4748], ["Ga", 0.6667, 0.3333, 0.4748], ["Ga", 0.8333, 0.6667, 0.4748], ["Ga", 0.8333, 0.1667, 0.4748], ["N", 0.1667, 0.6667, 0.4615], ["N", 0.3333, 1.0, 0.4615], ["N", 0.1667, 0.1667, 0.4615], ["N", 0.3333, 0.5, 0.4615], ["N", 0.5, 0.8333, 0.4615], ["N", 0.5, 0.3333, 0.4615], ["N", 0.6667, 0.6667, 0.4615], ["N", 0.8333, 1.0, 0.4615], ["N", 0.6667, 0.1667, 0.4615], ["N", 0.8333, 0.5, 0.4615], ["N", 0.0, 0.8333, 0.4615], ["N", 1.0, 0.3333, 0.4615], ["Ga", 0.1667, 0.6667, 0.4208], ["Ga", 0.3333, 1.0, 0.4208], ["Ga", 0.1667, 0.1667, 0.4208], ["Ga", 0.3333, 0.5, 0.4208], ["Ga", 0.5, 0.8333, 0.4208], ["Ga", 0.5, 0.3333, 0.4208], ["Ga", 0.6667, 0.6667, 0.4208], ["Ga", 0.8333, 1.0, 0.4208], ["Ga", 0.6667, 0.1667, 0.4208], ["Ga", 0.8333, 0.5, 0.4208], ["Ga", 0.0, 0.8333, 0.4208], ["Ga", 1.0, 0.3333, 0.4208], ["N", 0.0, 0.5, 0.4075], ["N", 0.1667, 0.8333, 0.4075], ["N", 0.0, 0.0, 0.4075], ["N", 0.1667, 0.3333, 0.4075], ["N", 0.3333, 0.6667, 0.4075], ["N", 0.3333, 0.1667, 0.4075], ["N", 0.5, 0.5, 0.4075], ["N", 0.6667, 0.8333, 0.4075], ["N", 0.5, 0.0, 0.4075], ["N", 0.6667, 0.3333, 0.4075], ["N", 0.8333, 0.6667, 0.4075], ["N", 0.8333, 0.1667, 0.4075], ["Ga", 0.0, 0.5, 0.3669], ["Ga", 0.1667, 0.8333, 0.3669], ["Ga", 0.0, 0.0, 0.3669], ["Ga", 0.1667, 0.3333, 0.3669], ["Ga", 0.3333, 0.6667, 0.3669], ["Ga", 0.3333, 0.1667, 0.3669], ["Ga", 0.5, 0.5, 0.3669], ["Ga", 0.6667, 0.8333, 0.3669], ["Ga", 0.5, 0.0, 0.3669], ["Ga", 0.6667, 0.3333, 0.3669], ["Ga", 0.8333, 0.6667, 0.3669], ["Ga", 0.8333, 0.1667, 0.3669], ["N", 0.1667, 0.6667, 0.3536], ["N", 0.3333, 1.0, 0.3536], ["N", 0.1667, 0.1667, 0.3536], ["N", 0.3333, 0.5, 0.3536], ["N", 0.5, 0.8333, 0.3536], ["N", 0.5, 0.3333, 0.3536], ["N", 0.6667, 0.6667, 0.3536], ["N", 0.8333, 1.0, 0.3536], ["N", 0.6667, 0.1667, 0.3536], ["N", 0.8333, 0.5, 0.3536], ["N", 0.0, 0.8333, 0.3536], ["N", 1.0, 0.3333, 0.3536], ["H", 0.3333, 1.0, 0.3324], ["H", 0.1667, 0.1667, 0.3324], ["H", 0.3333, 0.5, 0.3324], ["H", 0.5, 0.8333, 0.3324], ["H", 0.6667, 0.6667, 0.3324], ["H", 0.6667, 0.1667, 0.3324], ["H", 0.8333, 0.5, 0.3324], ["H", 0.0, 0.8333, 0.3324], ["H", 1.0, 0.3333, 0.3324], ["Ga", 0.9968, 0.4975, 0.0006], ["Ga", 0.1723, 0.835, 0.0005], ["Ga", 0.0028, 0.9986, 0.9999], ["Ga", 0.1651, 0.3299, 0.9988], ["Ga", 0.3204, 0.6547, 0.995], ["Ga", 0.3316, 0.1685, 0.9997], ["Ga", 0.5065, 0.5096, 0.0006], ["Ga", 0.6529, 0.8129, 0.0007], ["Ga", 0.5041, 0.0106, 0.9962], ["Ga", 0.6708, 0.3429, 0.0002], ["Ga", 0.8395, 0.6672, 0.0028], ["Ga", 0.8349, 0.1681, 0.0055], ["N", 0.1658, 0.6653, 0.0131], ["N", 0.3407, 0.0053, 0.013], ["N", 0.163, 0.1658, 0.0135], ["N", 0.3329, 0.4988, 0.0124], ["N", 0.4932, 0.832, 0.0088], ["N", 0.4987, 0.3367, 0.0126], ["N", 0.6734, 0.6664, 0.0164], ["N", 0.8261, 0.9921, 0.0107], ["N", 0.669, 0.172, 0.0129], ["N", 0.8376, 0.5019, 0.0154], ["N", 0.0073, 0.8378, 0.0145], ["N", 0.0011, 0.3312, 0.0149], ["Ga", 0.1668, 0.6667, 0.0533], ["Ga", 0.3344, 0.0009, 0.0533], ["Ga", 0.1665, 0.1673, 0.0537], ["Ga", 0.3328, 0.5001, 0.053], ["Ga", 0.497, 0.8328, 0.0521], ["Ga", 0.4993, 0.334, 0.0534], ["Ga", 0.6675, 0.666, 0.0555], ["Ga", 0.8328, 0.9975, 0.0538], ["Ga", 0.6652, 0.1674, 0.054], ["Ga", 0.8344, 0.5004, 0.0547], ["Ga", 0.0017, 0.834, 0.0542], ["Ga", 0.0019, 0.3347, 0.0548], ["N", 0.0, 0.5, 0.0672], ["N", 0.1667, 0.8333, 0.0672], ["N", 0.0, 0.0, 0.0672], ["N", 0.1667, 0.3333, 0.0672], ["N", 0.3333, 0.6667, 0.0672], ["N", 0.3333, 0.1667, 0.0672], ["N", 0.5, 0.5, 0.0672], ["N", 0.6667, 0.8333, 0.0672], ["N", 0.5, 0.0, 0.0672], ["N", 0.6667, 0.3333, 0.0672], ["N", 0.8333, 0.6667, 0.0672], ["N", 0.8333, 0.1667, 0.0672], ["Ga", 0.0, 0.5, 0.1079], ["Ga", 0.1667, 0.8333, 0.1079], ["Ga", 0.0, 0.0, 0.1079], ["Ga", 0.1667, 0.3333, 0.1079], ["Ga", 0.3333, 0.6667, 0.1079], ["Ga", 0.3333, 0.1667, 0.1079], ["Ga", 0.5, 0.5, 0.1079], ["Ga", 0.6667, 0.8333, 0.1079], ["Ga", 0.5, 0.0, 0.1079], ["Ga", 0.6667, 0.3333, 0.1079], ["Ga", 0.8333, 0.6667, 0.1079], ["Ga", 0.8333, 0.1667, 0.1079], ["N", 0.1667, 0.6667, 0.1212], ["N", 0.3333, 1.0, 0.1212], ["N", 0.1667, 0.1667, 0.1212], ["N", 0.3333, 0.5, 0.1212], ["N", 0.5, 0.8333, 0.1212], ["N", 0.5, 0.3333, 0.1212], ["N", 0.6667, 0.6667, 0.1212], ["N", 0.8333, 1.0, 0.1212], ["N", 0.6667, 0.1667, 0.1212], ["N", 0.8333, 0.5, 0.1212], ["N", 0.0, 0.8333, 0.1212], ["N", 1.0, 0.3333, 0.1212], ["Ga", 0.1667, 0.6667, 0.1618], ["Ga", 0.3333, 1.0, 0.1618], ["Ga", 0.1667, 0.1667, 0.1618], ["Ga", 0.3333, 0.5, 0.1618], ["Ga", 0.5, 0.8333, 0.1618], ["Ga", 0.5, 0.3333, 0.1618], ["Ga", 0.6667, 0.6667, 0.1618], ["Ga", 0.8333, 1.0, 0.1618], ["Ga", 0.6667, 0.1667, 0.1618], ["Ga", 0.8333, 0.5, 0.1618], ["Ga", 0.0, 0.8333, 0.1618], ["Ga", 1.0, 0.3333, 0.1618], ["N", 0.0, 0.5, 0.1751], ["N", 0.1667, 0.8333, 0.1751], ["N", 0.0, 0.0, 0.1751], ["N", 0.1667, 0.3333, 0.1751], ["N", 0.3333, 0.6667, 0.1751], ["N", 0.3333, 0.1667, 0.1751], ["N", 0.5, 0.5, 0.1751], ["N", 0.6667, 0.8333, 0.1751], ["N", 0.5, 0.0, 0.1751], ["N", 0.6667, 0.3333, 0.1751], ["N", 0.8333, 0.6667, 0.1751], ["N", 0.8333, 0.1667, 0.1751], ["Ga", 0.0, 0.5, 0.2157], ["Ga", 0.1667, 0.8333, 0.2157], ["Ga", 0.0, 0.0, 0.2157], ["Ga", 0.1667, 0.3333, 0.2157], ["Ga", 0.3333, 0.6667, 0.2157], ["Ga", 0.3333, 0.1667, 0.2157], ["Ga", 0.5, 0.5, 0.2157], ["Ga", 0.6667, 0.8333, 0.2157], ["Ga", 0.5, 0.0, 0.2157], ["Ga", 0.6667, 0.3333, 0.2157], ["Ga", 0.8333, 0.6667, 0.2157], ["Ga", 0.8333, 0.1667, 0.2157], ["N", 0.1667, 0.6667, 0.229], ["N", 0.3333, 1.0, 0.229], ["N", 0.1667, 0.1667, 0.229], ["N", 0.3333, 0.5, 0.229], ["N", 0.5, 0.8333, 0.229], ["N", 0.5, 0.3333, 0.229], ["N", 0.6667, 0.6667, 0.229], ["N", 0.8333, 1.0, 0.229], ["N", 0.6667, 0.1667, 0.229], ["N", 0.8333, 0.5, 0.229], ["N", 0.0, 0.8333, 0.229], ["N", 1.0, 0.3333, 0.229], ["H", 0.3333, 1.0, 0.2502], ["H", 0.1667, 0.1667, 0.2502], ["H", 0.3333, 0.5, 0.2502], ["H", 0.5, 0.8333, 0.2502], ["H", 0.6667, 0.6667, 0.2502], ["H", 0.6667, 0.1667, 0.2502], ["H", 0.8333, 0.5, 0.2502], ["H", 0.0, 0.8333, 0.2502], ["H", 1.0, 0.3333, 0.2502], ["Si", 0.9616, 0.4486, 0.7345], ["O", 0.5819, 0.7134, 0.7369], ["Hf", 0.1409, 0.9478, 0.8487], ["O", 0.345, 0.46, 0.8155], ["O", 0.2613, 0.1844, 0.7116], ["Si", 0.6959, 0.0944, 0.6912], ["O", 0.6177, 0.1325, 0.7148], ["Si", 0.9694, 0.7158, 0.7527], ["O", 0.5041, 0.6772, 0.6668], ["O", 0.2983, 0.1553, 0.9629], ["O", 0.9768, 0.4512, 0.9642], ["Si", 0.0067, 0.9527, 0.6758], ["O", 0.6355, 0.273, 0.8434], ["O", 0.1982, 0.8573, 0.963], ["O", 0.0887, 0.2986, 0.8122], ["Si", 0.787, 0.398, 0.8548], ["O", 0.3965, 0.5547, 0.8668], ["O", 0.0915, 0.6515, 0.6755], ["O", 0.1932, 0.3057, 0.6218], ["O", 0.9459, 0.0296, 0.7916], ["O", 0.5887, 0.053, 0.9041], ["O", 0.6789, 0.3186, 0.6207], ["Si", 0.5155, 0.8817, 0.8121], ["O", 0.8489, 0.3381, 0.8789], ["Si", 0.8933, 0.8298, 0.9463], ["O", 0.6425, 0.7601, 0.8785], ["O", 0.8566, 0.1551, 0.7001], ["O", 0.5027, 0.0514, 0.6205], ["Si", 0.0893, 0.5221, 0.6909], ["O", 0.3751, 0.7278, 0.7079], ["Hf", 0.3258, 0.4898, 0.6472], ["Si", 0.4976, 0.1319, 0.8314], ["Si", 0.7139, 0.4538, 0.9346], ["O", 0.9536, 0.8209, 0.869], ["O", 0.8372, 0.6804, 0.624], ["O", 0.6749, 0.9617, 0.8005], ["Si", 0.2076, 0.4549, 0.8028], ["O", 0.8734, 0.1081, 0.8371], ["O", 0.0066, 0.0247, 0.6163], ["Si", 0.599, 0.6556, 0.938], ["O", 0.4049, 0.8646, 0.7884], ["O", 0.1339, 0.0405, 0.7581], ["O", 0.0961, 0.7457, 0.8362], ["O", 0.4742, 0.65, 0.9199], ["Hf", 0.6785, 0.7071, 0.642], ["Si", 0.8193, 0.9853, 0.8139], ["O", 0.4471, 0.1268, 0.8006], ["O", 0.8543, 0.7007, 0.966], ["O", 0.3052, 0.6064, 0.6195], ["O", 0.395, 0.0671, 0.7405], ["O", 0.1086, 0.1114, 0.8483], ["O", 0.3787, 0.4492, 0.721], ["O", 0.6743, 0.1579, 0.6632], ["O", 0.8688, 0.7309, 0.7296], ["O", 0.744, 0.8103, 0.936], ["Hf", 0.9911, 0.6929, 0.8926], ["O", 0.1842, 0.8247, 0.6196], ["O", 0.9993, 0.8394, 0.9218], ["O", 0.0768, 0.5661, 0.872], ["O", 0.6825, 0.8416, 0.619], ["Si", 0.0315, 0.9517, 0.7845], ["O", 0.6258, 0.5335, 0.9266], ["O", 0.6346, 0.2955, 0.9217], ["Hf", 0.7635, 0.8294, 0.7206], ["O", 0.7995, 0.5454, 0.8666], ["Si", 0.9005, 0.164, 0.7329], ["Si", 0.4702, 0.7942, 0.681], ["O", 0.1942, 0.8688, 0.8868], ["O", 0.1558, 0.9684, 0.8054], ["O", 0.9939, 0.5303, 0.6196], ["Si", 0.4561, 0.5793, 0.835], ["O", 0.3847, 0.3696, 0.6699], ["O", 0.9062, 0.4618, 0.83], ["O", 0.3649, 0.0767, 0.8537], ["O", 0.13, 0.3257, 0.9617], ["O", 0.8946, 0.2934, 0.7482], ["O", 0.0856, 0.1129, 0.6636], ["O", 0.0011, 0.9801, 0.9611], ["O", 0.5934, 0.5655, 0.8334], ["O", 0.3951, 0.0741, 0.6837], ["O", 0.176, 0.4664, 0.6738], ["O", 0.4027, 0.7786, 0.8836], ["O", 0.3842, 0.0601, 0.9183], ["Si", 0.0159, 0.4032, 0.8853], ["O", 0.8672, 0.55, 0.9202], ["Hf", 0.3094, 0.966, 0.774], ["O", 0.4828, 0.7341, 0.8252], ["O", 0.2475, 0.5077, 0.7715], ["Hf", 0.2017, 0.9948, 0.9395], ["Hf", 0.3261, 0.9741, 0.6489], ["O", 0.0764, 0.4313, 0.9163], ["Si", 0.0416, 0.2101, 0.8413], ["O", 0.0998, 0.8894, 0.6636], ["Hf", 0.75, 0.706, 0.8551], ["Si", 0.5513, 0.1299, 0.9288], ["Si", 0.4776, 0.1458, 0.7126], ["Hf", 0.3687, 0.5994, 0.7378], ["O", 0.8338, 0.8372, 0.6745], ["O", 0.5199, 0.3107, 0.7106], ["O", 0.5204, 0.5366, 0.6226], ["O", 0.6303, 0.9217, 0.69], ["Si", 0.6684, 0.1742, 0.6303], ["O", 0.9295, 0.7854, 0.7794], ["O", 0.5505, 0.6435, 0.9705], ["O", 0.8108, 0.0008, 0.7421], ["O", 0.5148, 0.9883, 0.8376], ["O", 0.0091, 0.9807, 0.7095], ["O", 0.6893, 0.4248, 0.9672], ["Si", 0.1129, 0.455, 0.9501], ["Hf", 0.0169, 0.6839, 0.6411], ["Si", 0.0653, 0.5888, 0.8369], ["O", 0.1395, 0.8035, 0.7545], ["O", 0.2798, 0.1228, 0.6237], ["Si", 0.4783, 0.688, 0.8875], ["O", 0.1337, 0.5315, 0.7252], ["O", 0.1735, 0.5642, 0.8194], ["Si", 0.3905, 0.3359, 0.7019], ["O", 0.9257, 0.5492, 0.7527], ["O", 0.3969, 0.849, 0.6599], ["O", 0.5546, 0.081, 0.9602], ["O", 0.8045, 0.8448, 0.8264], ["O", 0.9224, 0.4295, 0.7011], ["Hf", 0.4111, 0.9559, 0.8829], ["O", 0.07, 0.3171, 0.8672], ["Si", 0.1225, 0.1091, 0.729], ["O", 0.2517, 0.6003, 0.9595], ["O", 0.7849, 0.1444, 0.6177], ["O", 0.0649, 0.2137, 0.735], ["Si", 0.1426, 0.1426, 0.6318]]}, "definitions": "The barrier for holes is the channel's valence edge less the insulator's, and that for electrons is the insulator's conduction edge less the channel's. By our own rule, the glass's valence edge passes over one filled level for every 20 anions, which in oxides usually puts it 0.2 to 0.7 eV under the highest, and with nitrogen can put it further. Its conduction edge passes over up to as many empty levels that are spread over fewer than ten atoms.", "notes_on_the_results": {"known_limit": "Against 12 measured cases on GaN and SiC, ten of this method's conduction edges were within about 0.8 eV, as often high as low. MgO's was about 3 eV too low, and that of an oxide of Al and Ti 1.5 eV too high. So a change in the barrier for electrons between insulators was no better than predicting none. "}, "run_times": ["r²SCAN and HSE06 on the channel's crystal (4 atoms): 11 s on 16 vCPUs (Intel Xeon).", "melt, quench and vibrations of the glass with PET-MAD, 6 runs (111 atoms): 2,100 to 2,562 s each on 4 vCPUs (AMD EPYC).", "r²SCAN relaxation of the glass in the DFT code, 6 runs (111 atoms): 136 to 384 s each on 16 vCPUs (AMD EPYC, Intel Xeon).", "levels of the glass in the DFT code, once with HSE06 and twice with dielectric-dependent PBE0, 6 runs (111 atoms): 381 to 595 s each on 16 vCPUs (AMD EPYC, Intel Xeon).", "melt and quench of the insulator on the channel with PET-MAD, 10 runs (297 atoms): 703 to 1,660 s each on 16 vCPUs (AMD EPYC, Intel Xeon).", "r²SCAN relaxation of the stack in the DFT code, 10 runs (387 atoms): 395 to 1,138 s each on 16 vCPUs (AMD EPYC, Intel Xeon)."]}